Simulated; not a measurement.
{"formula": "RbYbSb", "space_group": "P4/nmm", "property": "pair of antisites", "of": {"defect": "Rb and Yb on each other's sites", "charge": 0}, "method": {"name": "r²SCAN+rVV10 supercell, relaxed in a fixed cell", "program": "dft", "known_error": "It wasn't checked against measurement; in our tests larger cells changed it by up to 0.52 eV, and may change it by more where the two atoms aren't neighbours or leave their sites."}, "notes": ["Two nearby atoms of unlike elements, from among Rb, Sb and Yb, were exchanged in a supercell of 72 atoms that repeats every 10.5 Å, and all atoms were relaxed in the fixed cell.", "Only the neutral defect was calculated, though in a crystal with a gap a charged one may cost less.", "The values leave out spin–orbit coupling.", "The remaining notes are on the crystal's structure and ground state.", "r²SCAN binds trivalent Yb too weakly, by about 0.6 eV for each Yb atom beyond its usual error, and divalent YbCl₂ by 0.4, in our tests against measurement.", "r²SCAN puts ytterbium's filled 4f states too high, so the real gap may be much wider than r²SCAN's.", "With spin–orbit coupling a gap in r²SCAN+rVV10 is usually too narrow, so it needn't be nearer the real one than the gap without."], "caution": "Some of these results are doubtful; see the notes after them.", "structure": {"origin_choice": 2, "cell": {"a": 5.262, "c": 8.531}, "sites": [["Rb", "2c", 0.25, 0.25, 0.3655], ["Yb", "2a", 0.75, 0.25, 0], ["Sb", "2c", 0.25, 0.25, 0.8019]], "relaxed_in": "r²SCAN+rVV10", "starting_structure": "a calculated one from the Open Quantum Materials Database"}, "values": {"energy_to_exchange_two_nearby_atoms_eV": 2.37}, "ground_state": {"method": "r²SCAN+rVV10", "program": "dft", "energy_above_hull_meV_per_atom": 0, "magnetic_order": "none"}, "notes_on_the_results": {"notes": ["Those differ slightly, which adds to the error of any difference between the runs, and can by itself fail a check.", "The cheapest pair that stays exchanged is Rb–Yb (4.08 Å), whose exchange takes 2.37 eV.", "The mean distance to the atoms that were nearest to each site goes from 4.00 to 3.87 Å with Yb on Rb's site (3 Yb, 1 Rb and 5 Sb, which end at 3.48 to 4.31 Å) and from 3.13 to 3.37 Å with Rb on Yb's site (4 Sb). Those atoms are each site's nearest before the swap, and needn't be so afterwards. The distances that shorten by 0.4 Å or more, to under 3.6 Å, are 2 Sb–Yb from 3.99 to 3.48 Å.", "It has a moment of 0.06 μB. The crystal's gap in r²SCAN+rVV10 is 0.20 eV, and the swap leaves 1.1 electrons in it, about 0.1 eV above the valence band.", "A learned potential (PET-OMat) gave DFT its first guesses, and found no other low minimum by pushing the atoms around this pair, leaving aside any in which it goes back. Also relaxed: Rb–Sb (3.72 Å), 2.51 eV higher; Sb–Yb (6.12 Å), 4.52 eV higher. Rb–Sb (3.99 Å) and Sb–Yb (3.13 Å) don't count, since on relaxing one of the two atoms goes back to its own site.", "The remaining notes are on the crystal's structure and ground state.", "Spin–orbit coupling takes the ground state's density of states at the Fermi level from 0.00 to 12.29 per eV per atom."]}, "run_times": {"this_property": ["The learned potential PET-OMat, relaxations of a supercell with an antisite pair, 2 runs (72 atoms): 43 s (1 defect position) and 1.8 min (4 defect positions) on 16 vCPUs (AMD EPYC).", "r²SCAN+rVV10 relaxation in a fixed cell, 11 runs (72 atoms, 9 k-points): from 73 s (5 steps) to 18 min (spin-polarised, 6 steps) on 16 vCPUs, summing to 74 min.", "r²SCAN+rVV10 single point, 15 runs (72 atoms, spin-polarised): from 1.9 min to 65 min (both of those: 9 k-points) on 16 vCPUs, summing to 2.5 h.", "r²SCAN+rVV10 single point, 2 runs (6 atoms): 15 s (108 k-points) and 18 s (192 k-points) on 4 vCPUs (Intel Xeon).", "r²SCAN+rVV10 single point, 2 runs (72 atoms, 9 k-points, spin-polarised): 2.0 to 4.3 h each on 32 vCPUs (Intel Xeon).", "Together these used 262 vCPU-hours.", "Its runs, timed or not, include those on the perfect crystal."]}}